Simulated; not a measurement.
{"formula": "Mg4TeSe3", "space_group": "R3m", "property": "Pockels effect", "method": {"name": "r²SCAN perturbation theory for χ⁽²⁾, the Raman tensors and the Born charges, and r²SCAN+rVV10 finite displacements for the vibrations at Γ, in a clamped cell at 0 K and at low optical frequency", "program": "The DFT code for χ⁽²⁾, the Raman tensors and the refractive indices for the vibrations, the Born charges and the clamped permittivity for the crystal's structure, with our own scripts for combining those by Veithen, Gonze and Ghosez's formula", "known_error": "In our tests on ten bulk crystals with gaps over 1.5 eV in r²SCAN, a main entry was typically 16% from the measured one and 0.6 to 1.3 times it, but three or four times off against films of AlN and GaN, and other entries were rougher."}, "notes": ["r is in Voigt's notation, with x along a and z along c. Symmetry gives the entries that aren't listed, and all change sign in the inverted crystal.", "Each largest value is over all polarisations of the light and directions of the field. The field's sense, which isn't given, is the one that makes r positive, and its parts' signs follow that.", "A field E changes the refractive index n by −n³rE/2.", "The values leave out spin–orbit coupling.", "The remaining notes are on the crystal's structure and ground state.", "The gap in r²SCAN+rVV10 is typically 20 to 30% too narrow, by our tests.", "With spin–orbit coupling a gap in r²SCAN+rVV10 is usually too narrow, so it needn't be nearer the real one than the gap without."], "structure": {"cell": {"a": 4.278, "c": 42.023}, "sites": [["Mg", "3a", 0, 0, 0], ["Mg", "3a", 0, 0, 0.2403], ["Mg", "3a", 0, 0, 0.4936], ["Mg", "3a", 0, 0, 0.7467], ["Te", "3a", 0, 0, 0.3065], ["Se", "3a", 0, 0, 0.0611], ["Se", "3a", 0, 0, 0.5547], ["Se", "3a", 0, 0, 0.8078]], "relaxed_in": "r²SCAN+rVV10", "starting_structure": "a calculated one, made by putting other elements into a structure from the Materials Project or the Crystallography Open Database and relaxing it with the learned potential PET-OMat"}, "values": {"largest_r_pm_per_V": 0.52, "largest_n3r_pm_per_V": 4.96, "largest_n3r_over_the_permittivity_along_the_field_pm_per_V": 0.72, "of_the_largest_r": {"light_polarised": "at θ = 73° from z and φ = 30° from x", "field": "at θ = 52° from z and φ = 30° from x", "electrons_part_pm_per_V": 1.09, "ions_part_pm_per_V": -0.57, "clamped_permittivity_along_the_field": 6.88, "vibrations_that_give_most": [{"frequency_cm-1": 265, "part_pm_per_V": -0.3, "kinetic_energy": "83% on Mg and 12% on Te"}, {"frequency_cm-1": 262, "part_pm_per_V": -0.17, "kinetic_energy": "78% on Mg and 20% on Se"}]}, "r_pm_per_V": {"r13": 0.37, "r22": -0.3, "r51": 0.25, "r33": -0.2}, "electrons_parts_pm_per_V": {"r13": 0.59, "r22": -0.77, "r51": 0.59, "r33": -1.11}, "ions_parts_pm_per_V": {"r13": -0.22, "r22": 0.48, "r51": -0.34, "r33": 0.91}, "refractive_indices_for_light_polarised": {"across c": 2.118, "along c": 2.112}}, "ground_state": {"method": "r²SCAN+rVV10", "program": "dft", "energy_above_hull_meV_per_atom": 37, "magnetic_order": "none"}, "notes_on_the_results": {"notes": ["The electrons' response keeps r²SCAN's own gap, which is about 2.2 eV on its k-mesh, though a mesh can miss the band edges. The cell is clamped, as above its acoustic resonances, so the part that a piezoelectric strain adds is left out.", "The product n³r is largest for about the same light and field as r.", "The ratio of n³r to the clamped permittivity along the field is largest for about the same light and field as r.", "The structure was relaxed with older ones. The vibrations and the Born charges have the older ones too."]}, "run_times": {"this_property": ["r²SCAN+rVV10 finite-difference Γ-point phonons with their ground state (8 atoms, 100 k-points): 35 s on 16 vCPUs (AMD EPYC).", "r²SCAN DFPT permittivity and Born charges with their ground state (8 atoms, 100 k-points, further k-points of its own for the field's response): 15 s on 16 vCPUs (AMD EPYC).", "r²SCAN DFPT Raman tensors and χ⁽²⁾ with their ground state (8 atoms, 49 k-points, further k-points of its own for the field's response): 9.0 min on 16 vCPUs (Intel Xeon).", "Together these used 2.6 vCPU-hours."]}}